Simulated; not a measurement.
{"formula": "YCu4As2", "space_group": "P4_2/mnm", "property": "optical response and colour of a metal", "method": {"name": "r²SCAN", "program": "dft", "known_error": "In our tests on 21 metals, its reflectance near 633 nm missed the measured one by 4 percentage points in the median, but by 19 to 28 in copper, TiN and AuAl₂, and in an earlier test by 38 in VN."}, "notes": ["The spectrum is that of independent particles, without local fields or spin–orbit coupling. The free electrons' damping isn't calculated, but taken as 0.1 eV. The transitions between bands are smeared by 0.1 eV, and their lifetimes, which would smooth peaks and dips, are left out.", "A reflectance is a flat surface's at normal incidence, and the colour is that of its mirror reflection in daylight. They and ε are means over polarisations. The film is free-standing and has that mean ε, and the sunlight is AM1.5G. The sphere is far smaller than the wavelength, and a value for a range is a mean over photon energy. The dip is the lowest clear local minimum from 390 to 750 nm, and its place is only rough.", "r²SCAN puts the filled d bands of Cu too high, so any transitions from them begin too low, in a true metal by some tenths of an eV.", "The lowest plasmon is taken as the first energy at which ε₁ rises through zero with an ε₂ under 2, or under 5 if that zero is sharp. The strongest peak of energy loss can lie far higher. Over 8 eV ε₁ often grazes zero, so the plasmon can be many eV wide, and another zero could have counted. Its energy hasn't been tested against measurement."], "structure": {"cell": {"a": 7.39, "c": 3.917}, "sites": [["Y", "2a", 0, 0, 0], ["Cu", "8i", 0.155, 0.5862, 0], ["As", "4f", 0.2875, 0.2875, 0]], "relaxed_in": "r²SCAN", "starting_structure": "a calculated one from the Alexandria database"}, "values": {"unscreened_plasma_energy_of_free_electrons_eV": 4.14, "least_unscreened_plasma_energy_over_polarisations_eV": 3.94, "polarisation_of_plasmon_and_onset": "none, as they are those of the mean ε", "lowest_plasmon_eV": 16.42, "interband_onset_eV": null, "reflectance_percent": {"450 nm": 52, "550 nm": 51, "633 nm": 46, "650 nm": 45}, "permittivity_at_633_nm": {"ε1": 11, "ε2": 17}, "dip_in_reflectance": {"wavelength_nm": 660, "reflectance_percent": 44}, "interband_ε2": {"0.5 eV": 25, "0.75 eV": 15, "1 eV": 9.9, "1.25 eV": 14, "1.5 eV": 20, "2 eV": 18, "3 eV": 14, "5 eV": 8.0}, "colour_CIELAB": {"L*": 76, "a*": -3, "b*": -1, "C*": 3}, "sunlight_absorbed_by_an_opaque_piece_percent": 50, "daylight_through_a_10_nm_film_percent": 22, "width_of_hyperbolic_range_eV": 0.0, "absorption_of_a_small_sphere_in_water_um2_per_um3": {"400 to 700 nm": 13, "700 to 1350 nm": 6.2}, "mean_interband_ε2_from_800_to_2500_nm": 15}, "ground_state": {"method": "r²SCAN", "program": "dft", "energy_above_hull_meV_per_atom": 49, "magnetic_order": "none"}, "notes_on_the_results": {"notes": ["The free electrons' plasma energy is 4.14 eV (4.2 across c and 3.9 along c). The mean ε₁ first rises through zero at 0.97 eV, but with an ε₂ of 12 that is too damped to count as a plasmon. The lowest zero that is sharp, or has little loss, is the plasmon at 16.42 eV.", "Up to 8 eV, the mean ε₂ of the transitions between bands has local peaks of 19 at 1.5 eV and 21 at 2.2 eV. It is already over 1 at 0.3 eV, the lowest energy that is looked at, so no onset is given. A clear window, in which it stays under 1 just above the plasmon, is looked for only where the plasmon lies under 5 eV.", "At 633 nm, depending on the polarisation, it reflects 47% across c and 43% along c, a contrast of 5 points by the unrounded values.", "Between 0.5 and 5 eV, a small sphere of it in water absorbs with its most prominent peak at 0.99 eV, where its cross-section for each volume is 7.8 μm² per μm³ and ε is −3.6 + 11i for the polarisation that absorbs most. By 5 eV that cross-section has risen further, to 54. The sphere's plasmon needs ε₁ near −3.5 and a small ε₂.", "From 3.83 eV to 4.32 eV, ε₁ is negative for one polarisation and positive for another, and that is the widest of several such stretches. But to count as hyperbolic it has to be larger in size than ε₂ in both, and no such range is 0.05 eV wide. Within that stretch it comes nearest at 4.03 eV, where ε is 0.55 + 9.5i across c and −0.58 + 9.9i along c."]}, "run_times": {"this_property": ["r²SCAN single point with independent-particle optics (14 atoms, 300 k-points, 150-point k-mesh for the optics, 194 bands, k·p interpolation between the k-points): 3.1 min on 4 vCPUs (Intel Xeon)."]}}